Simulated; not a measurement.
{"formula": "MnAlO3", "space_group": "P-1", "property": "magnetocrystalline anisotropy and orbital moments", "method": {"name": "r²SCAN with spin–orbit coupling, in the projected form, by second variation", "program": "dft", "known_error": "Our tests hardly cover such a crystal, and so don't give its error. r²SCAN has no unique form for spins that can tilt. On 60 random magnets with small cells, in the DFT code but with older PAW data and coarser k-meshes, the spin–orbit part in its multicollinear form, which we trust less, differed from the projected form's by a median of 21%, and had the other sign for 6. In the projected form, second variation came within 10% of self-consistent runs for 56 of the 58 of those that had both."}, "notes": ["None of the insulators with first-row d³ or high-spin d⁵ ions that we set against measurement had a measured anisotropy over 0.3 meV per magnetic atom. Where the calculated one was larger, PBE and r²SCAN have differed by as much as a factor of two or three.", "The anisotropy is for 0 K, and includes the dipolar energy. We haven't tested the orbital moments against measurements.", "An element's sites are numbered as they come in the structure.", "The remaining notes are on the crystal's structure and ground state.", "In our tests on oxides, the gap in r²SCAN with a U missed measured ones by 0.5 eV on average, and was about as often too wide as too narrow.", "r²SCAN+U can choose the wrong magnetic order, or give one to a crystal that really has none."], "caution": "Some of these results are doubtful; see the notes after them.", "structure": {"cell": {"a": 4.793, "b": 4.921, "c": 5.175, "alpha": 63.66, "beta": 88.92, "gamma": 62.39}, "sites": [["Mn", "2i", 0.1436, 0.216, 0.4415], ["Al", "2i", 0.351, 0.8001, 0.0444], ["O", "2i", 0.0528, 0.9972, 0.2458], ["O", "2i", 0.2856, 0.2655, 0.7592], ["O", "2i", 0.4141, 0.3517, 0.2182]], "relaxed_in": "r²SCAN+U (U = 1.7 eV on Mn)", "starting_structure": "a calculated one from the Materials Project"}, "values": {"anisotropy_constant_MJ_per_m3": 2.05, "anisotropy_energy_meV_per_magnetic_atom": 0.6, "easy_axis": "[−0.81 1 −0.47]", "hard_axis": "[1 0.63 −0.86]", "direction_is_clear_of_the_known_error": null, "orbital_moments_μB": {"spins along [−0.81 1 −0.47]": {"Mn": -0.021, "O3": -0.002}, "spins along [0.30 0.40 1]": {"Mn": -0.003, "O3": -0.001}}}, "ground_state": {"method": "r²SCAN+U", "program": "dft", "energy_above_hull_meV_per_atom": 45, "magnetic_order": "antiferromagnetic"}, "notes_on_the_results": {"notes": ["In the calculated order, spins are opposed in all of the Mn–Mn pairs at 2.82 Å and in all at 2.88 Å. The real crystal's pattern can be another.", "These values may be far off, even in sign, since it is an insulator whose Mn has 4 of one spin's d orbitals, and none of the other's, over 80% full.", "Spin–orbit coupling is added to the collinear state by second variation. In r²SCAN the spin moments within atomic spheres are Mn ±3.21, O2 ±0.06 μB. This calculation leaves out the U, so its moments and gap differ from the ground state's. Without spin–orbit coupling, and on a rough k-mesh, the gap is about 1.5 eV.", "The easiest direction comes out as [−0.81 1 −0.47]. Spins along [0.30 0.40 1] cost 0.60 meV per magnetic atom more, and along [1 0.63 −0.86], the hardest, 0.67. The barrier between the first two is K = 2.05 MJ/m³.", "In meV per magnetic atom, the energy along [0.30 0.40 1] less that along [−0.81 1 −0.47] is made of +0.61 from spin–orbit coupling in second variation and +0.00 from the dipolar fields between the atoms (without a sample's shape). Half the change in each element's spin–orbit energy is Mn +0.63, Al +0.00, O −0.02. That splits what two elements cause together equally between them, and would add up to the first part if second order were exact.", "Orbital moments are means over a site's atoms, projected on orthogonalised (Löwdin) atomic orbitals, in second variation, and positive where parallel to the atom's spin.", "The dipolar part is summed over the spin density of the run without spin–orbit coupling. It leaves out each atom's field on itself, taking an atom to be all the points that lie nearest to it. With touching spheres as the atoms, it would be +0.01 meV per magnetic atom, in place of +0.00.", "In its projected form, r²SCAN sees the spin density only along the direction that is being tested, so a tilt of the spins away from that direction has no exchange field.", "The finest k-mesh has 800 points, with a smearing of 0.05 eV. The directions are compared by their free energies at that smearing. The PAW data and the cutoff, of 594 eV, are the defaults of the DFT code."]}, "run_times": {"this_property": ["r²SCAN single point (10 atoms, 100 k-points, spin-polarised): 19 s on 4 vCPUs (Intel Xeon).", "NumPy and SciPy, dipolar sum over the spin density: 4 s on 4 vCPUs (Intel Xeon).", "r²SCAN single point with force-theorem magnetic anisotropy, continued from the converged state (10 atoms, 100 k-points, 800-point k-mesh for the non-self-consistent bands, spin-polarised): 2.9 min on 4 vCPUs (Intel Xeon).", "Together these used 13 vCPU-minutes."]}}